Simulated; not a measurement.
{"material": "amorphous B₅₈Si₄₂ oxynitride with 7% N", "nominal_atomic_percent": {"B": 21.87, "N": 4.36, "O": 57.93, "Si": 15.84}, "how_its_cells_were_made": "The learned potential PET-MAD-S 1.6 cooled 6 melts of about 101 atoms (starting temperature 4000 to 4500 K) at 110 to 120 K/ps, with its pressure corrected to DFT's, to 45% of their starting temperature, and then to 300 K in a few ps. VASP, in r²SCAN+rVV10 without spin, then relaxed each glass's atoms and volume at 0 K. Springs kept the hot anions from pairing. So fast a quench leaves more disorder than a real glass has, and the composition may really crystallise or unmix.", "cell": "Number 6 of 6. One cell's values scatter about the glass's.", "atoms_in_the_cell": {"B": 22, "N": 4, "O": 59, "Si": 16}, "structure": {"method": "A learned potential's quench, last relaxed in r²SCAN+rVV10 by our DFT code.", "cubic_cell_side_angstrom": 11.0, "positions_angstrom": {"B": [[10.22, 6.29, 7.5], [9.61, 4.34, 9.16], [0.63, 9.21, 4.93], [1.03, 6.89, 3.95], [5.69, 4.86, 8.12], [9.59, 2.08, 8.36], [2.46, 9.4, 6.62], [10.61, 3.8, 4.45], [3.04, 10.58, 2.35], [5.03, 0.26, 0.9], [9.59, 4.21, 6.66], [10.21, 9.44, 9.07], [6.18, 6.5, 5.13], [3.21, 0.93, 10.65], [0.76, 0.1, 1.23], [3.14, 7.12, 10.3], [7.32, 3.21, 7.07], [6.39, 2.0, 1.76], [0.43, 1.48, 6.83], [1.52, 2.38, 0.66], [5.51, 7.99, 3.23], [8.07, 7.0, 6.42]], "N": [[2.92, 1.99, 0.58], [1.43, 8.22, 4.2], [1.08, 3.72, 0.36], [9.76, 4.97, 7.89]], "O": [[9.42, 7.0, 6.66], [2.69, 9.77, 7.9], [10.79, 2.27, 7.76], [3.47, 8.94, 5.82], [5.69, 5.95, 8.95], [1.17, 9.58, 6.14], [1.97, 5.92, 3.71], [5.4, 2.94, 1.57], [3.15, 4.06, 5.16], [6.15, 8.35, 2.09], [10.45, 5.25, 1.82], [9.54, 2.92, 1.24], [9.44, 3.5, 3.82], [4.4, 7.46, 10.69], [7.38, 6.07, 5.69], [4.56, 4.45, 7.47], [1.97, 10.51, 1.51], [8.44, 8.9, 0.83], [7.3, 8.0, 6.93], [9.17, 3.03, 9.24], [0.83, 3.56, 3.86], [6.73, 1.99, 6.9], [2.77, 7.33, 9.0], [6.82, 10.46, 7.55], [4.15, 8.09, 3.34], [1.91, 4.88, 9.03], [8.54, 3.35, 6.45], [6.86, 4.2, 7.89], [6.46, 8.5, 9.3], [6.91, 6.78, 0.18], [3.13, 3.81, 2.57], [6.29, 7.52, 4.24], [6.28, 0.77, 1.16], [10.89, 1.24, 5.6], [10.62, 10.38, 1.07], [10.57, 4.34, 5.71], [0.62, 1.44, 1.04], [2.26, 6.41, 0.11], [8.37, 6.8, 2.4], [10.68, 7.81, 1.63], [10.66, 6.61, 3.93], [0.43, 6.84, 7.84], [10.48, 9.84, 4.5], [9.87, 4.94, 10.35], [10.5, 8.65, 10.15], [7.43, 2.33, 2.56], [4.44, 0.33, 10.67], [9.6, 1.0, 3.29], [4.34, 10.78, 1.98], [0.13, 10.36, 8.65], [2.22, 0.55, 9.79], [8.43, 0.26, 5.58], [2.86, 10.35, 3.69], [1.63, 0.99, 7.23], [4.98, 5.93, 5.37], [8.82, 0.99, 8.1], [3.73, 4.37, 0.03], [2.64, 6.06, 6.72], [8.98, 9.3, 8.49]], "Si": [[7.7, 0.68, 6.97], [10.43, 4.15, 0.67], [3.87, 3.27, 1.23], [2.2, 4.83, 10.64], [1.91, 6.25, 8.15], [9.03, 2.41, 2.69], [5.85, 7.17, 10.0], [3.04, 8.82, 4.25], [1.66, 10.9, 8.44], [10.06, 8.94, 0.67], [7.47, 7.71, 1.39], [3.84, 5.11, 6.18], [9.84, 0.33, 4.76], [7.42, 9.07, 8.13], [9.98, 6.62, 2.47], [2.26, 4.33, 3.82]]}}, "density": {"method": "The volume that VASP's r²SCAN+rVV10 gave after the learned potential's quench.", "known_error": "It was 4% from the measured density (root mean square) in 45 oxide glasses and dense films.", "g_per_cm3": 2.1}, "thermal_conductivity": {"method": "Calculated by the harmonic theory of Allen and Feldman, in r²SCAN+rVV10 without spin, by our plane-wave PAW DFT code. That relaxed the cell's atoms again at its volume, to 0.003 eV/Å, and found its force constants by perturbation theory, at 500 eV and Γ. They were interpolated to 4×4×4 wavevectors, with the long-ranged forces of the Born charges. A mode's diffusivity sums its couplings to the others by the heat flux, and we gave that sum's delta function a Gaussian's standard deviation of 1.9 meV, which is four spacings of the lower half of the modes. The modes have Bose–Einstein statistics, and the structure is frozen at every temperature. Anharmonicity, the long free paths of sound waves, any electrons' heat and a film's interfaces are left out.", "known_error": "It usually reads low, and it failed its check on films. For about 55 bulk oxide glasses at room temperature, it gave a median 0.8 of the measured value, and 0.65 to 1.1 for eight in ten. About a quarter of those were measured as diffusivities, which we multiplied by our own heat capacities. For 19 oxide and nitride films the median was 0.8 too, but that range was 0.5 to 1.6, and it predicted the changes between one laboratory's films no better than assuming none. In–Zn and In–Ga–Zn oxides read 0.45 to 0.75, and no oxide of Hf or Zr could be checked. Other temperatures are nearly unchecked, and the cold values can be much lower still, as Si₃N₄'s was at 100 K.", "at_300_k_w_per_m_k": 0.769, "along_x_y_and_z_at_300_k_w_per_m_k": [0.866, 0.684, 0.756], "by_temperature_w_per_m_k": {"100 K": 0.375, "150 K": 0.519, "200 K": 0.625, "250 K": 0.705, "300 K": 0.769, "400 K": 0.864, "500 K": 0.931, "600 K": 0.978}}, "dielectric_response": {"method": "Perturbation theory in r²SCAN+rVV10 by our DFT code, on a shifted 2×2×2 mesh, with the ions' part from the harmonic modes at Γ. One soft mode can dominate that part in a cell.", "known_error": "These weren't themselves checked against measurements. In 356 oxide cells both constants were a median 2% above those of a method in VASP, whose static constant erred by about 25% against measured oxides. That one was 1.6 to 1.8 times too high for five of nine films with much La or Zr, and only 0.4 to 0.6 of the four highest measured constants, those of Nb₂O₅, SrTa₂O₆, LaLuO₃ and a bismuth borate.", "electronic_dielectric_constant": 2.24, "static_dielectric_constant": 3.71, "mean_born_charges_e": {"B": 2.19, "N": -1.82, "O": -1.58, "Si": 3.25}}, "run_times": ["r²SCAN+rVV10 relaxation, perturbation theory with a field and Allen–Feldman sums in our DFT code (101 atoms): 366 s on 16 vCPUs (AMD EPYC)."]}